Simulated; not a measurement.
{"formula": "Li2CuBr4", "space_group": "C2/m", "property": "effective masses", "method": {"name": "r²SCAN without spin–orbit coupling or phonons, as the bare bands' conductivity masses, averaged over each edge's carriers at 300 K", "program": "The DFT code and BoltzTraP2 26.3.1"}, "notes": ["A carrier's mass is the harmonic mean over directions.", "The distance to the next band is the least at one k-point, among the states within 0.1 eV of the edge.", "The moments are held in their order, which a real crystal may have lost at 300 K. Another order, even of nearly the same energy, can halve or double a heavy mass.", "Values are capped at 50 mₑ. A heavier mass is only rough, and the interpolation's noise can make it far too light.", "The remaining notes are on the crystal's structure and ground state.", "r²SCAN can choose the wrong magnetic order, or give one to a crystal that really has none."], "caution": "Some of these results are doubtful; see the notes after them.", "structure": {"cell": {"a": 7.834, "b": 10.557, "c": 3.927, "beta": 93.78}, "sites": [["Li", "4e", 0.25, 0.25, 0], ["Cu", "2c", 0, 0, 0.5], ["Br", "4h", 0, 0.2348, 0.5], ["Br", "4i", 0.2403, 0, 0.9314]], "relaxed_in": "r²SCAN", "starting_structure": "a calculated one, made by putting other elements into a structure from the Materials Project or the Crystallography Open Database and relaxing it with the learned potential PET-OMat"}, "values": {"electron_mass_mₑ": 11, "electron_masses_by_direction_mₑ": {"at 8° from [101]": 7.2, "along b": 9.5, "at 29° from [10−1]": "over 50"}, "electron_density_of_states_mass_mₑ": 7.9, "effective_density_of_conduction_states_at_300_K_per_cm3": 5.5e+20, "distance_to_the_next_conduction_band_of_its_spin_eV": 3.87, "hole_mass_mₑ": 2.8, "hole_masses_by_direction_mₑ": {"at 3° from [10−1]": 2.0, "along b": 2.6, "at 28° from the normal to the ab plane": 5.0}, "hole_density_of_states_mass_mₑ": 2.9, "effective_density_of_valence_states_at_300_K_per_cm3": 1.2e+20, "distance_to_the_next_valence_band_of_its_spin_eV": 0.07}, "ground_state": {"method": "r²SCAN", "program": "dft", "energy_above_hull_meV_per_atom": 22, "magnetic_order": "antiferromagnetic"}, "notes_on_the_results": {"notes": ["Electrons: 7.16 mₑ at 8° from [101], 9.46 along b and 52 at 29° from [10−1], with a harmonic mean of 11.3. Their density-of-states mass, with all bands and valleys, is 7.86 mₑ. At the edge's own wavevector, the next band of its spin lies 4.73 eV higher. Among the states within 0.1 eV of the edge, that vertical distance falls to about 3.87 eV.", "The gap of these bands, 0.86 eV, is well under HSE06's, 2.21, but HSE06 can overstate the gaps of such compounds, so either may be the nearer.", "The magnetic cell is twice as large as the crystal's primitive cell. That folds the bands, so the next band can be the same one, brought from another wavevector.", "The remaining notes are on the crystal's structure and ground state.", "Without a U, the gap in r²SCAN of a compound with moments on an open d shell can be several times too narrow."], "on_the_method": {"known_error": "We have no test on magnets or on bands as narrow as its electrons', whose masses depend strongly on the functional, and whose real carriers often hop as small polarons."}}, "run_times": {"this_property": ["r²SCAN single point with band energies, 5 runs (14 atoms, 120 k-points, spin-polarised): from 15 s (bands at 57 k-points) to 54 s (bands at 296 k-points) on 16 vCPUs (Intel Xeon), summing to 3.3 min.", "BoltzTraP2, band interpolation and Boltzmann transport (14 atoms, 8 bands, 371 irreducible k-points): 8 s on 4 vCPUs (AMD EPYC).", "Together these used 54 vCPU-minutes."]}}